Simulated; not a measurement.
{"formula": "Sc5Ru4In", "space_group": "P4/mmm", "property": "electric field gradients and quadrupole couplings", "method": {"name": "r²SCAN", "program": "dft", "known_error": "In our tests on 74 crystals, 83 quadrupole couplings of various elements lay typically 10% from the measured ones, and within 25% four times in five, though small ones can be far off."}, "notes": ["The gradients are for atoms at rest. Vzz is the tensor's principal value of largest size. A coupling is the size of eQVzz/h, for the isotope's tabulated quadrupole moment Q (Stone, IAEA, INDC(NDS)-0833, 2021). A site's number counts its element's sites in the structure's order.", "Spin–orbit coupling is left out, which can move the gradients at and beside In. In our tests it moved some heavy elements' by next to nothing, and Bi's in Bi₂Se₃ by over half."], "structure": {"cell": {"a": 3.233, "c": 16.776}, "sites": [["Sc", "1a", 0, 0, 0], ["Sc", "2g", 0, 0, 0.1875], ["Sc", "2g", 0, 0, 0.3719], ["Ru", "2h", 0.5, 0.5, 0.0956], ["Ru", "2h", 0.5, 0.5, 0.2869], ["In", "1d", 0.5, 0.5, 0.5]], "relaxed_in": "r²SCAN", "starting_structure": "a calculated one from the Open Quantum Materials Database"}, "values": {"sites": {"Sc1": {"Vzz_1e21_V_per_m2": 0.33, "asymmetry": 0.0, "isotope": "45Sc", "quadrupole_coupling_size_MHz": 1.77, "highest_NQR_line_MHz": 0.38}, "Sc2": {"Vzz_1e21_V_per_m2": 0.11, "asymmetry": 0.0, "isotope": "45Sc", "quadrupole_coupling_size_MHz": 0.601, "highest_NQR_line_MHz": 0.129}, "Sc3": {"Vzz_1e21_V_per_m2": 1.8, "asymmetry": 0.0, "isotope": "45Sc", "quadrupole_coupling_size_MHz": 9.6, "highest_NQR_line_MHz": 2.06}, "Ru1": {"Vzz_1e21_V_per_m2": -1.79, "asymmetry": 0.0, "isotope": "101Ru", "quadrupole_coupling_size_MHz": 19.9, "highest_NQR_line_MHz": 5.98}, "Ru2": {"Vzz_1e21_V_per_m2": 3.29, "asymmetry": 0.0, "isotope": "101Ru", "quadrupole_coupling_size_MHz": 36.5, "highest_NQR_line_MHz": 11.0}, "In": {"Vzz_1e21_V_per_m2": -4.67, "asymmetry": 0.0, "Vzz_axis": "along c", "isotope": "115In", "quadrupole_coupling_size_MHz": 87.2, "highest_NQR_line_MHz": 14.5}}}, "ground_state": {"method": "r²SCAN", "program": "dft", "energy_above_hull_meV_per_atom": 2, "magnetic_order": "none"}, "notes_on_the_results": {"notes": ["By Löwdin's projections, In's p orbital along the axis of Vzz holds 0.96 electrons, and the two across it 0.79 each on average. These counts move charge from anions to cations, so they compare only between sites with like neighbours, and to about 0.03 electron. In our tests an imbalance of under 0.2 electron followed the gradient poorly.", "At Sc1, Sc2, Sc3, Ru1 and Ru2, a coarser mesh of k-points may change the gradient by up to a quarter, or by 0.04 × 10²¹ V/m² where it is small."]}, "run_times": {"this_property": ["r²SCAN single point with electric field gradients, 2 runs (10 atoms): 10 s (1,176 k-points) and 16 s (2,352 k-points) on 16 vCPUs (AMD EPYC).", "r²SCAN single point (10 atoms, 484 k-points): 30 s on 4 vCPUs (AMD EPYC).", "Together these used 8.9 vCPU-minutes."]}}